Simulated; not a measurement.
{"material": "CuZn(110) on Ta₂C(01−12) (anti-CdI₂ structure)", "family": "metal films on conducting carbides and nitrides", "design": {"metal": "CuZn(110)", "substrate": "Ta2C(01-12)"}, "interface": "CuZn(110) on Ta₂C(01−12) (anti-CdI₂ structure)", "metal_structure": "caesium chloride", "model": "A clean film on a clean face, at 0 K. It is strained to a common cell with at least six of its atoms to a layer, and never to a smaller one or a multiple of that, even where the two lattices match, so it usually meets the face at many different sites. The work of adhesion is the work to part them, or twice the metal's surface energy if that is less. The contact angle follows from it by the Young–Dupré equation.", "method": "r²SCAN+rVV10 with PAW at 450 eV, in the DFT code. The learned potential PET-MAD searched for the face's reconstruction and the film's placing, and DFT relaxed the lowest that it found, with the ceramic's lower half held and the film's outer layers rigid. There is no dipole correction. Each material's crystal and surface energy, and an insulator's band edges, were calculated once beforehand, and aren't among this design's timed runs.", "check_against_measurements": {"summary": "The work of adhesion was compared with published wetting, mostly read at second hand (Samsonov 1980, Xiao 1996, Nicholas 1998, Frage 2002, and others). Nearly all is of liquid drops, whose works were divided by 0.78, the median ratio of the liquids' measured tensions to the calculated surface energies. Only six pairs on these crystals were scored, too few for a verdict. Changes between Ag, Cu, Co and Ni on TiN were 0.89 J/m² off, against 1.68 for predicting none. The one change of substrate was 2.7 J/m² off, against a single doubtful angle for Co on ZrN, so the least change is supported only for a change of metal. On TiN and TiC, Ag, Cu, Co and Sn came out 0.5 to 1.2 J/m² too high. Pairs that reacted in the laboratory or were disputed were left out, though some are allowed here, such as Co on TiC. The angle was not scored, and the height is unchecked. Those six are all on the rock salt structure. Two that were found later, Cu on Mo₂C and Ag on Ti₂SnC, were missed by 0.1 and 0.2 J/m². The second was calculated to wet fully, so its value is just twice silver's surface energy. The other structures are unchecked, as are films of Sb, Bi and compounds.", "properties": {"work of adhesion": {"bar": "missed, with an error in a change of 1.30 J/m² where at most 0.45 was allowed, on 4 independent changes where 8 were needed", "least_change_taken_as_resolved": "1.5 J/m²"}}}, "known_limit": "The work to part is the strained film's, while the metal's surface energy is the unstrained one. The contact angle, the cap on the work of adhesion and any interface energy therefore mix the two, and may be biased where the strain changes the film's area by over 5%, as it does in this cell. The size of that bias wasn't calculated.", "warnings": ["The film is perfectly ordered, and none of its elements is let gather at a face. Its contact angle is only formal."], "caution": "Some of these results are doubtful; see the notes after them.", "work_of_adhesion_J_per_m2": 3.23, "work_to_part_J_per_m2": 3.5, "work_to_part_before_sides_relax_J_per_m2": 4.7, "work_to_part_by_PET_MAD_J_per_m2": 3.04, "given_back_as_sides_relax_J_per_m2": {"film": 0.98, "ceramic": 0.22}, "contact_angle_degrees": 0, "metal_surface_energy_J_per_m2": 1.61, "ceramic_surface_energy_mean_of_both_faces_J_per_m2": 3.46, "first_layer_above_highest_ceramic_atom_angstrom": 1.82, "first_layer_to_nearest_ceramic_atom": {"Cu–Ta": {"least_angstrom": 2.66, "mean_angstrom": 2.81, "film_atoms": 6, "film_atoms_near_the_least": 6, "near_means_within_angstrom": 0.35}, "Cu–C": {"least_angstrom": 2.0, "mean_angstrom": 3.27, "film_atoms": 6, "film_atoms_near_the_least": 1, "near_means_within_angstrom": 0.35}, "Zn–Ta": {"least_angstrom": 2.62, "mean_angstrom": 2.73, "film_atoms": 6, "film_atoms_near_the_least": 6, "near_means_within_angstrom": 0.35}, "Zn–C": {"least_angstrom": 2.23, "mean_angstrom": 3.23, "film_atoms": 6, "film_atoms_near_the_least": 2, "near_means_within_angstrom": 0.35}}, "in_the_top_angstrom_of_a_cell_of_the_bare_face": "2 Ta and 1 C", "area_angstrom2": 67.9, "film_principal_strains": [-0.0059, -0.0469], "angle_as_laid_between_film_shortest_in_plane_bond_and_face_shortest_repeat_degrees": 30.4, "k_mesh": [4, 3, 1], "crystals": ["Ta₂C is indexed in P-3m1, with a = 3.103 Å, c = 4.933 Å, as DFT relaxed it. It started from the Crystallography Open Database's entry 8101059, which PET-MAD relaxed first.", "CuZn is indexed in Pm-3m, with a = 2.906 Å, as DFT relaxed it. It started from the Crystallography Open Database's entry 9008814, which PET-MAD relaxed first."], "structure_relaxed_by_PET_MAD": {"cell_angstrom": [[3.103, 7.295, 0.0], [-9.308, 0.0, 0.0], [0.0, 0.0, 27.322]], "elements": ["Ta", "Ta", "Ta", "C", "C", "C", "Ta", "Ta", "Ta", "Ta", "Ta", "Ta", "C", "C", "C", "Ta", "Ta", "Ta", "Ta", "Ta", "Ta", "C", "C", "C", "Ta", "Ta", "Ta", "Ta", "Ta", "Ta", "C", "C", "C", "Ta", "Ta", "Ta", "Ta", "Ta", "Ta", "C", "C", "C", "Ta", "Ta", "Ta", "Zn", "Zn", "Zn", "Zn", "Zn", "Zn", "Cu", "Cu", "Cu", "Cu", "Cu", "Cu", "Zn", "Zn", "Zn", "Zn", "Zn", "Zn", "Cu", "Cu", "Cu", "Cu", "Cu", "Cu", "Zn", "Zn", "Zn", "Zn", "Zn", "Zn", "Cu", "Cu", "Cu", "Cu", "Cu", "Cu", "Zn", "Zn", "Zn", "Zn", "Zn", "Zn", "Cu", "Cu", "Cu", "Cu", "Cu", "Cu"], "positions_angstrom": [[-4.653, 5.422, 5.5], [-1.55, 5.422, 5.5], [1.553, 5.422, 5.5], [-6.204, 3.929, 5.597], [-3.102, 3.929, 5.597], [0.001, 3.929, 5.597], [-4.653, 2.494, 6.101], [-1.55, 2.494, 6.101], [-7.756, 2.494, 6.101], [-6.205, 0.162, 7.158], [-3.102, 0.162, 7.158], [0.001, 0.162, 7.158], [-4.653, 5.945, 7.527], [-1.551, 5.945, 7.527], [1.552, 5.945, 7.527], [-6.205, 4.449, 7.847], [-3.102, 4.449, 7.847], [0.001, 4.449, 7.847], [-4.654, 2.131, 8.99], [-1.551, 2.131, 8.99], [-7.757, 2.131, 8.99], [-6.206, 0.624, 9.308], [-3.103, 0.624, 9.308], [-0.0, 0.624, 9.308], [-4.656, 6.414, 9.66], [-1.553, 6.411, 9.655], [1.552, 6.413, 9.652], [-6.21, 4.126, 10.84], [-3.109, 4.134, 10.828], [0.001, 4.121, 10.816], [-4.655, 2.636, 11.152], [-1.554, 2.625, 11.125], [-7.761, 2.627, 11.167], [-6.204, 1.112, 11.418], [-3.113, 1.108, 11.401], [-0.003, 1.1, 11.464], [-4.663, 6.125, 12.777], [-1.564, 6.123, 12.72], [1.547, 6.088, 12.677], [-6.207, 4.629, 13.016], [-3.106, 4.646, 13.002], [-0.01, 4.627, 12.954], [-4.644, 3.154, 13.264], [-1.567, 3.136, 13.21], [-7.764, 3.133, 13.28], [-2.729, 4.814, 15.192], [-3.089, 8.206, 14.046], [-6.447, 5.339, 15.134], [-7.992, 1.836, 15.744], [-9.183, 8.061, 13.995], [-10.224, 2.797, 15.746], [-1.544, 7.012, 15.54], [-3.331, 2.361, 15.713], [-4.296, 6.756, 15.583], [-5.79, 2.772, 15.668], [-6.394, 7.982, 14.15], [-9.336, 5.041, 14.923], [-2.877, 6.146, 17.642], [-4.504, 2.503, 17.796], [-5.756, 7.078, 17.577], [-6.92, 3.959, 17.604], [-7.968, 8.602, 17.679], [-9.375, 5.115, 17.468], [-2.305, 3.752, 17.668], [-0.771, 7.454, 17.756], [-4.684, 4.697, 16.818], [-3.526, 8.502, 17.671], [-8.19, 6.92, 15.948], [-8.995, 2.633, 17.835], [-3.656, 4.342, 19.767], [-2.104, 7.989, 19.767], [-6.242, 5.558, 19.767], [-7.793, 1.91, 19.767], [-8.827, 6.774, 19.767], [-10.379, 3.126, 19.767], [-1.587, 5.558, 19.767], [-3.139, 1.91, 19.767], [-4.173, 6.773, 19.767], [-5.724, 3.126, 19.767], [-6.759, 7.989, 19.767], [-8.31, 4.342, 19.767], [-2.88, 6.166, 21.822], [-4.432, 2.518, 21.822], [-5.466, 7.381, 21.822], [-7.017, 3.734, 21.822], [-8.052, 8.597, 21.822], [-9.603, 4.95, 21.822], [-2.363, 3.734, 21.822], [-0.812, 7.381, 21.822], [-4.949, 4.95, 21.822], [-3.397, 8.597, 21.822], [-7.534, 6.166, 21.822], [-9.086, 2.518, 21.822]]}, "structure_relaxed_by_DFT": {"cell_angstrom": [[3.103, 7.295, 0.0], [-9.308, 0.0, 0.0], [0.0, 0.0, 27.322]], "elements": ["Ta", "Ta", "Ta", "C", "C", "C", "Ta", "Ta", "Ta", "Ta", "Ta", "Ta", "C", "C", "C", "Ta", "Ta", "Ta", "Ta", "Ta", "Ta", "C", "C", "C", "Ta", "Ta", "Ta", "Ta", "Ta", "Ta", "C", "C", "C", "Ta", "Ta", "Ta", "Ta", "Ta", "Ta", "C", "C", "C", "Ta", "Ta", "Ta", "Zn", "Zn", "Zn", "Zn", "Zn", "Zn", "Cu", "Cu", "Cu", "Cu", "Cu", "Cu", "Zn", "Zn", "Zn", "Zn", "Zn", "Zn", "Cu", "Cu", "Cu", "Cu", "Cu", "Cu", "Zn", "Zn", "Zn", "Zn", "Zn", "Zn", "Cu", "Cu", "Cu", "Cu", "Cu", "Cu", "Zn", "Zn", "Zn", "Zn", "Zn", "Zn", "Cu", "Cu", "Cu", "Cu", "Cu", "Cu"], "positions_angstrom": [[-4.653, 5.422, 5.5], [-1.55, 5.422, 5.5], [1.553, 5.422, 5.5], [-6.204, 3.929, 5.597], [-3.102, 3.929, 5.597], [0.001, 3.929, 5.597], [-4.653, 2.494, 6.101], [-1.55, 2.494, 6.101], [-7.756, 2.494, 6.101], [-6.205, 0.162, 7.158], [-3.102, 0.162, 7.158], [0.001, 0.162, 7.158], [-4.653, 5.945, 7.527], [-1.551, 5.945, 7.527], [1.552, 5.945, 7.527], [-6.205, 4.449, 7.847], [-3.102, 4.449, 7.847], [0.001, 4.449, 7.847], [-4.654, 2.131, 8.99], [-1.551, 2.131, 8.99], [-7.757, 2.131, 8.99], [-6.206, 0.624, 9.308], [-3.103, 0.624, 9.308], [0.0, 0.624, 9.308], [-4.657, 6.413, 9.632], [-1.551, 6.41, 9.624], [1.553, 6.411, 9.621], [-6.201, 4.12, 10.806], [-3.107, 4.133, 10.795], [-0.001, 4.119, 10.789], [-4.651, 2.631, 11.129], [-1.554, 2.625, 11.106], [-7.757, 2.625, 11.144], [-6.199, 1.103, 11.397], [-3.109, 1.104, 11.395], [-0.002, 1.095, 11.433], [-4.66, 6.122, 12.735], [-1.557, 6.126, 12.69], [1.555, 6.076, 12.626], [-6.202, 4.611, 12.976], [-3.104, 4.633, 12.959], [0.002, 4.616, 12.915], [-4.639, 3.141, 13.252], [-1.558, 3.132, 13.188], [-7.759, 3.113, 13.256], [-2.68, 4.852, 15.148], [-3.105, 8.168, 14.007], [-6.457, 5.289, 15.082], [-7.999, 1.808, 15.705], [-9.129, 8.038, 14.001], [-10.213, 2.81, 15.712], [-1.538, 7.043, 15.497], [-3.33, 2.448, 15.612], [-4.33, 6.722, 15.509], [-5.795, 2.702, 15.608], [-6.392, 7.986, 14.113], [-9.314, 5.062, 14.86], [-2.914, 6.139, 17.578], [-4.503, 2.461, 17.724], [-5.795, 7.042, 17.496], [-6.913, 3.947, 17.53], [-7.994, 8.612, 17.614], [-9.406, 5.075, 17.419], [-2.33, 3.754, 17.614], [-0.766, 7.41, 17.702], [-4.664, 4.628, 16.686], [-3.532, 8.486, 17.611], [-8.152, 6.876, 15.949], [-8.995, 2.609, 17.784], [-3.659, 4.337, 19.689], [-2.108, 7.984, 19.689], [-6.245, 5.553, 19.689], [-7.796, 1.905, 19.689], [-8.83, 6.768, 19.689], [-10.382, 3.121, 19.689], [-1.59, 5.553, 19.689], [-3.142, 1.905, 19.689], [-4.176, 6.768, 19.689], [-5.728, 3.121, 19.689], [-6.762, 7.984, 19.689], [-8.313, 4.337, 19.689], [-2.883, 6.161, 21.744], [-4.435, 2.513, 21.744], [-5.469, 7.376, 21.744], [-7.02, 3.729, 21.744], [-8.055, 8.592, 21.744], [-9.606, 4.945, 21.744], [-2.366, 3.729, 21.744], [-0.815, 7.376, 21.744], [-4.952, 4.945, 21.744], [-3.4, 8.592, 21.744], [-7.538, 6.161, 21.744], [-9.089, 2.513, 21.744]]}, "work_of_adhesion_is_capped": "The calculated work to part is larger than the metal's own work of cohesion, so the work of adhesion is the latter. The work to part is the interface's, and a margin of under about 0.1 J/m² doesn't settle which would break first.", "notes_on_the_results": {"warnings": ["The first layer's atoms have moved sideways against one another by 0.8 Å in rms, so that layer has turned or rearranged under the rest of the film, and the results are for that structure. In PET-MAD this placing takes 3.04 J/m² to part, against a median of 2.98 for all 16.", "The first layer has been pulled out of shape. For 1 of its 6 Zn, the nearest atom of the film's other layers is 3.64 Å away, against 2.50 Å as it was laid. Parting the film just behind that layer wasn't calculated.", "In every placing that PET-MAD tried, some atom left its layer, so this interface is not abrupt."]}, "run_times": ["search of a film's placings with PET-MAD (93 atoms): 87 s on 16 vCPUs (Intel Xeon).", "r²SCAN+rVV10 relaxation of a slab, 6 runs (45 to 93 atoms): 68 to 1,189 s each on 16 vCPUs (AMD EPYC, Intel Xeon)."]}